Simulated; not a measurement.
{"formula": "NaAlCr2O8", "space_group": "C2/m", "property": "effective masses", "method": {"name": "r²SCAN without spin–orbit coupling or phonons, as the bare bands' conductivity masses, averaged over each edge's carriers at 300 K", "program": "The DFT code and BoltzTraP2 26.3.1"}, "notes": ["A carrier's mass is the harmonic mean over directions.", "The distance to the next band is the least at one k-point, among the states within 0.1 eV of the edge.", "Coordinates of k are in the reciprocal axes of the conventional cell.", "The remaining notes are on the crystal's structure and ground state.", "The gap in r²SCAN is typically 20 to 30% too narrow, by our tests."], "caution": "Some of these results are doubtful; see the notes after them.", "structure": {"cell": {"a": 8.407, "b": 5.381, "c": 6.765, "beta": 90.76}, "sites": [["Na", "2a", 0, 0, 0], ["Al", "2c", 0, 0, 0.5], ["Cr", "4i", 0.3607, 0, 0.725], ["O", "4i", 0.2201, 0, 0.5568], ["O", "4i", 0.2872, 0, 0.9397], ["O", "8j", 0.0289, 0.2437, 0.3014]], "relaxed_in": "r²SCAN", "starting_structure": "a calculated one from the Open Quantum Materials Database"}, "values": {"electron_mass_mₑ": 3.2, "electron_masses_by_direction_mₑ": {"at 24° from [10−1]": 2.0, "at 11° from [101]": 3.3, "along b": 8.2}, "electron_density_of_states_mass_mₑ": 3.8, "effective_density_of_conduction_states_at_300_K_per_cm3": 1.9e+20, "conduction_bottom_at": "zone-boundary point k = (1, 0, 0)", "distance_to_the_next_conduction_band_eV": 0.25, "hole_mass_mₑ": 2.2, "hole_masses_by_direction_mₑ": {"along b": 1.2, "at 19° from [10−1]": 2.0, "at 7° from [101]": 24}, "hole_density_of_states_mass_mₑ": 3.6, "effective_density_of_valence_states_at_300_K_per_cm3": 1.7e+20, "valence_top_at": "zone-boundary point k = (0, 0, 0.5)", "distance_to_the_next_valence_band_eV": 0.21}, "ground_state": {"method": "r²SCAN", "program": "dft", "energy_above_hull_meV_per_atom": 0, "magnetic_order": "none"}, "notes_on_the_results": {"on_the_method": {"known_error": "We have no test on bands as narrow as its electrons', whose masses depend strongly on the functional, and whose real carriers often hop as small polarons, while in our tests the holes' masses of nine semiconductors were 13% off HSE06's."}}, "run_times": {"this_property": ["r²SCAN single point with band energies (12 atoms, 60 k-points, bands at 101 k-points): 23 s on 4 vCPUs (Intel Xeon).", "r²SCAN single point with band energies, 4 runs (12 atoms, 60 k-points): from 9 s (bands at 289 k-points) to 16 s (bands at 320 k-points) on 16 vCPUs (Intel Xeon), summing to 46 s.", "BoltzTraP2, band interpolation and Boltzmann transport (12 atoms, 6 bands, 609 irreducible k-points): 9 s on 4 vCPUs (AMD EPYC).", "Together these used 14 vCPU-minutes."]}}